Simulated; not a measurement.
{"formula": "Y4Hf3O12", "space_group": "P-1", "property": "point defect", "of": {"defect": "Ni on Hf's site", "site": ["Hf", "2i", 0.3525, 0.6708, 0.4476]}, "method": {"name": "r²SCAN supercell at one k-point, searched from several starting structures in PBEsol, corrected for its size, and set against HSE06's band edges", "program": "VASP 6.6.1, with our DFT code for the band edges and the permittivity, and pydefect 0.10.1 for the correction", "known_error": "Twenty-nine levels of Ti to Cu, nearly all in tetrahedral semiconductors, were 0.2 eV from measured ones on average, but both in gaps of over 3.5 eV were 0.8 too high; formation energies were 0.5 eV off for Schottky and Frenkel pairs, nearly all in halides, and a like calculation of neutral oxygen vacancies was 0.8 eV off."}, "notes": ["Only the nearest neighbours are listed, so longer bonds may be left out.", "The remaining notes are on the crystal's structure and ground state.", "The gap in r²SCAN is typically 20 to 30% too narrow, by our tests."], "caution": "Some of these results are doubtful; see the notes after them.", "values": {"stable_charges": null, "transition_levels": null}, "structure": {"cell": {"a": 6.336, "b": 6.432, "c": 12.714, "alpha": 99.26, "beta": 99.21, "gamma": 99.31}, "sites": [["Y", "2i", 0.1139, 0.1332, 0.4016], ["Y", "2i", 0.1909, 0.3888, 0.6822], ["Y", "2i", 0.2045, 0.3902, 0.1815], ["Y", "2i", 0.358, 0.6951, 0.9483], ["Hf", "2i", 0.1073, 0.1426, 0.9055], ["Hf", "2i", 0.3525, 0.6708, 0.4476], ["Hf", "2i", 0.4911, 0.9929, 0.7467], ["O", "2i", 0.0647, 0.8337, 0.9622], ["O", "2i", 0.0698, 0.4129, 0.8426], ["O", "2i", 0.0916, 0.8182, 0.4615], ["O", "2i", 0.0952, 0.4338, 0.343], ["O", "2i", 0.1796, 0.0545, 0.7165], ["O", "2i", 0.1851, 0.0328, 0.2039], ["O", "2i", 0.3132, 0.402, 0.028], ["O", "2i", 0.3287, 0.423, 0.534], ["O", "2i", 0.4223, 0.076, 0.9046], ["O", "2i", 0.4263, 0.7005, 0.2944], ["O", "2i", 0.4273, 0.6835, 0.7783], ["O", "2i", 0.476, 0.1161, 0.4106]], "relaxed_in": "r²SCAN", "starting_structure": "a guess, made by putting other elements into another crystal's structure, and relaxing or resizing it with learned potentials"}, "ground_state": {"method": "r²SCAN", "program": "our DFT code", "energy_above_hull_meV_per_atom": 10, "magnetic_order": "none"}, "notes_on_the_results": {"notes": ["Charges from +4 to −4 were calculated, in a supercell of 114 atoms whose images lie 9.7 Å apart. There, at one mean-value k-point, away from Γ, VASP relaxed 53 defect structures with PBEsol, and then, with r²SCAN, the best at each charge that the defect held. A relaxation stops, often at its first step in the second functional, once it is predicted to gain under 4 meV more in the first or 8 meV in the second, and that gain is counted. One that runs out of steps may have up to 50 meV left. The size correction (after Kumagai and Oba) uses a static permittivity of 17 to 21 by axis. Of three sites it is on the one that is lowest at a charge of −2, by 0.22 and 0.71 eV in PBEsol. Its other charges were started only there, and on another site its levels may differ.", "The band edges are HSE06's, by our DFT code, 6.1 eV apart. Aligned by the mean electrostatic potential, HSE06's valence-band top lies 0.73 eV below r²SCAN's, and its conduction-band bottom 0.34 eV above r²SCAN's, whose gap is 5.05 eV with the supercell's settings. These values leave out spin–orbit coupling, which hardly changes the ground state's gap. Unless it is said below, a deep level stays put while those edges move, so its depth changes by that edge's shift.", "The defect's levels aren't settled, since at a charge of −4 a run didn't finish or didn't settle.", "The study goes on without counting those runs of the defect, so none of the numbers below is settled. As the Fermi level rises through the gap, the defect's charge goes from +4 to +1, then 0, then −1, then −2, then −3. (+4/+1) lies 0.88 eV above the valence-band top and 5.24 eV below the conduction-band bottom. It takes more than one electron at once (negative U), and there the charge +3 lies 0.22 eV higher and +2 lies 0.00 eV higher. (+1/0) lies 0.92 eV above the valence-band top and 5.19 eV below the conduction-band bottom. (0/−1) lies 1.34 eV above the valence-band top and 4.78 eV below the conduction-band bottom. (−1/−2) lies 2.32 eV above the valence-band top and 3.80 eV below the conduction-band bottom. (−2/−3) lies 4.79 eV above the valence-band top and 1.33 eV below the conduction-band bottom.", "At a charge of −2, with two unpaired electrons and 86% of the atoms' spin on one Ni, it has 5 O at 1.99 to 2.33 Å, where Hf had 6 O at 2.05 to 2.19 Å (of which 1 O is now 3.01 Å away), and lies 0.4 Å off the site. At a charge of −3, with one unpaired electron and 89% of the atoms' spin on one Ni, it has 3 O at 1.91 to 2.05 Å, where Hf had 6 O at 2.05 to 2.19 Å (of which 3 O are now 2.36 to 3.55 Å away), and lies 0.9 Å off the site. At a charge of −1, with one unpaired electron and 80% of the atoms' spin on one Ni, it has 4 O at 1.84 to 1.91 Å, where Hf had 6 O at 2.05 to 2.19 Å (of which 2 O are now 2.50 to 3.17 Å away), and lies 0.5 Å off the site. At a charge of 0, it has 5 O at 1.82 to 1.98 Å, where Hf had 6 O at 2.05 to 2.19 Å (of which 1 O is now 2.98 Å away), and lies 0.3 Å off the site. At a charge of +1, with one unpaired electron and 74% of the atoms' spin on one Ni, it has 5 O at 1.88 to 1.99 Å, where Hf had 6 O at 2.05 to 2.19 Å (of which 1 O is now 2.78 Å away), and lies 0.6 Å off the site, and one O atom has moved 1.2 Å off its site, and two O have formed a bond of 1.47 Å.", "Formation energy, not settled: 0.47 eV with the Fermi level in mid-gap (−0.62 eV at the valence-band top and −6.98 eV at the conduction-band bottom), under the conditions of growth that favour the defect most, with chemical potentials, counted from the elements at 0 K, of −1.29 eV for Ni and −9.37 eV for Hf, in equilibrium with O₂ gas at 1000 K and 1 bar, solid Y₂O₃ from the Materials Project and solid YNiO₃ from the Materials Project. Where the energy is below zero, the defect would form until it had moved the Fermi level.", "At a charge of −1 the defect can capture an electron from the conduction-band bottom, which frees 3.80 eV. Its luminescence isn't settled, since its levels aren't, so these numbers are only for information. The atoms then move, by 2.7 amu^½ Å in mass-weighted distance, and give 1.25 eV to phonons, so the emission peaks at 2.55 eV. Of that relaxation, 0.32 eV is the correction for the cell's size, mostly for the ions' polarisation beyond it. The motion and its forces are only those within the cell. By the forces that set off that motion, the phonons' mean energy is 69 meV, and so the Huang–Rhys factor is 18. That makes the band 0.69 eV wide at half its height in the cold, and 0.74 eV at 300 K. The two states' parabolas cross 1.3 eV up, which is the classical barrier to capture without light. Any error in HSE06's gap passes into these energies.", "At a charge of −4 at least one starting structure didn't settle, or rearranged the whole cell, and is left out. Where Ni has a partly filled d or f shell, its levels are less sure, since r²SCAN misplaces such a shell.", "The remaining notes are on the crystal's structure and ground state.", "The crystal lies 10 meV per atom above another structure of this formula, one from our own calculations in space group P-1 too but with its atoms arranged differently."]}, "run_times": {"this_property": ["Our DFT code, r²SCAN single point (38 atoms, 24 k-points): 10 s on 16 vCPUs (AMD EPYC).", "Our DFT code, HSE06 single point with band energies (38 atoms, 12 k-points, bands at 6 k-points): 7.8 min on 16 vCPUs (AMD EPYC).", "Our DFT code, r²SCAN single point with band energies (38 atoms, 50 k-points, bands at 4 k-points): 20 s on 16 vCPUs (Intel Xeon).", "Our DFT code, r²SCAN DFPT Γ-point phonons, permittivity and Born charges with their ground state (38 atoms, 24 k-points, further k-points of its own for the field's response): 3.6 min on 16 vCPUs (AMD EPYC).", "pydefect, finite-size charge corrections, 60 runs: 2 to 4 s each on 4 vCPUs, summing to 2.6 min.", "Its runs, timed or not, include those on the perfect crystal, and any on an element, but not those behind its hull of competing phases."]}}